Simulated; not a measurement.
{"formula": "Zr2Mn3Al", "space_group": "P6_3/mmc", "property": "electric field gradients and quadrupole couplings", "method": {"name": "r²SCAN", "program": "dft", "known_error": "In our tests on 74 crystals, none a known magnet or with a U, 83 quadrupole couplings lay typically 10% from the measured ones, but small ones can be far off, and in four salts with nearly degenerate d orbitals Fe's Mössbauer splittings were mostly 1.6 to 3 times too large."}, "notes": ["The gradients are for atoms at rest. Vzz is the tensor's principal value of largest size. A coupling is the size of eQVzz/h, for the isotope's tabulated quadrupole moment Q (Stone, IAEA, INDC(NDS)-0833, 2021).", "The remaining notes are on the crystal's structure and ground state.", "A non-collinear magnetic order, of which none was calculated, may be lower.", "r²SCAN can give a metal moments that are too large, or that the real one lacks, and can choose the wrong order.", "r²SCAN's large moments on Mn made several metals' volumes over 5% too large in our tests."], "caution": "Some of these results are doubtful; see the notes after them.", "values": {"sites": {"Zr": {"Vzz_1e21_V_per_m2": -0.99, "asymmetry": 0.15, "isotope": "91Zr", "quadrupole_coupling_size_MHz": 4.22, "highest_NQR_line_MHz": 1.26}, "Mn": {"Vzz_1e21_V_per_m2": 2.77, "asymmetry": 0.42, "isotope": "55Mn", "quadrupole_coupling_size_MHz": 22.1, "highest_NQR_line_MHz": 6.42}, "Al": {"Vzz_1e21_V_per_m2": -0.81, "asymmetry": 0.11, "Vzz_axis": "at 43° to its shortest bond (to Mn)", "isotope": "27Al", "quadrupole_coupling_size_MHz": 2.88, "highest_NQR_line_MHz": 0.863}}}, "structure": {"cell": {"a": 5.249, "c": 8.503}, "sites": [["Zr", "4f", "1/3", "2/3", 0.0672], ["Mn", "6h", 0.8287, 0.6574, 0.25], ["Al", "2a", 0, 0, 0]], "relaxed_in": "r²SCAN", "starting_structure": "a calculated one from the Open Quantum Materials Database"}, "ground_state": {"method": "r²SCAN", "program": "dft", "energy_above_hull_meV_per_atom": 17, "magnetic_order": "antiferromagnetic", "kind_of_order_is_decided_in_this_method": false}, "notes_on_the_results": {"notes": ["Among the atoms of Al, Vzz lies along 2 different directions.", "By Löwdin's projections, Al's p orbital along the axis of Vzz holds 1.01 electrons, and the two across it 0.96 each on average. These counts move charge from anions to cations, so they compare only between sites with like neighbours, and to about 0.03 electron. In our tests an imbalance of under 0.2 electron followed the gradient poorly.", "At Zr and Mn, a coarser mesh of k-points may change the gradient by up to a quarter, or by 0.04 × 10²¹ V/m² where it is small.", "The gradients are those of the magnetic state, whose order, uneven filling of the orbitals or slight distortion can give a site a gradient or an asymmetry that the structure's symmetry forbids. Where it makes a site's atoms differ, the largest is given. Vzz runs from −1.11 to +2.77 at Mn. An NQR line leaves out the hyperfine field of that order, which would split it.", "The remaining notes are on the crystal's structure and ground state.", "The magnetic order is undecided, since the lowest states are too close to rank with confidence.", "In its magnetic order, a distortion strains the crystal by up to 1.9% and shifts atoms by up to 0.03 Å, which is averaged out in the structure that is given."]}, "run_times": {"this_property": ["r²SCAN single point with electric field gradients, 2 runs (12 atoms, spin-polarised): 57 s (500 k-points) and 1.7 min (1,008 k-points) on 16 vCPUs (AMD EPYC).", "r²SCAN single point (12 atoms, 500 k-points, spin-polarised): 63 s on 16 vCPUs (AMD EPYC).", "Together these used 59 vCPU-minutes."]}}